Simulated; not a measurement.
{"material": "amorphous SiO₂/largely crystalline HfO₂ with an oxide layer of 50% Ce and 50% In", "family": "dipole layers between amorphous silica and largely crystalline hafnia", "design": {"dopant": "Ce", "codopant": "In", "share": 50}, "added_cations_1e14_per_cm2": {"Ce": 3.63, "In": 3.63}, "method": "Learned potentials made this structure. NEP89 quenched the two films, and PET-MAD relaxed them, and then, with every mass set to 25 u, melted the middle of the stack at 5000 K, held it at 3200 K for 4.5 ps, cooled it to 1400 K in 9 ps and then to 100 K, and relaxed it. r²SCAN at 500 eV (PAW, Γ point, dipole correction) then relaxed it for up to 12 steps, towards 0.12 eV/Å. Atoms tagged 0 stayed where the potentials put them, and those tagged 2 moved as one body. The undoped stacks' and crystalline oxides' values were calculated beforehand in the DFT code, with the same PAW files. A threshold shift is the vacuum step of a blank, which is the same stack with a layer of HfO₂, less this stack's.", "check_against_measurements": "This method missed its check: for six elements, differences between mean shifts were 0.32 V off, where 0.25 was allowed and predicting no change gives 0.44. That supports a large change's direction, and not its size. The other quantities are unchecked. No measured shift was compared for Ce. No measured shift was compared for In.", "limits": "There is no silicon channel, gate metal or fixed charge, and the layer was put at the interface by hand. The potentials have no explicit long-range electrostatics. PET-MAD's energies favour large dipoles more than r²SCAN's do, so it probably exaggerates differences between layers. The slab's free faces can set its gap. The melt's height is fixed by an assumed volume for each oxide, which the added thickness mostly repeats.", "note": "This is one small glass. Its step scatters from glass to glass by 0.6 to 1.2 V, depending on the layer, so only the mean of many is a prediction. A state's shares are as the DFT code divides it among the atoms, and another division would give other shares.", "zero_of_the_shifts": "The blank only adds HfO₂ to HfO₂, which should shift nothing, yet its vacuum step lies 0.26 ± 0.05 V from that of the stack with no layer, for an unknown cause. So the zero of these shifts is unsure by about that much, and those from the blank were mostly more negative than the measured ones.", "threshold_shift_of_all_cells_V": {"mean": -0.339, "standard_error": 0.061, "cells": 121, "mean_from_the_stack_with_no_layer": -0.083}, "r2SCAN": {"vacuum_step_hafnia_less_silica_eV": -1.25, "slab_gap_eV": 1.002, "highest_filled_state_shares": {"O": 0.94, "Si": 0.03, "Hf": 0.01, "In": 0.01, "Ce": 0.01}, "lowest_empty_state_shares": {"O": 0.03, "Si": 0.0, "Hf": 0.0, "In": 0.0, "Ce": 0.97}, "threshold_shift_V": -0.026, "largest_force_left_eV_per_angstrom": 0.603, "dopants": {"Ce": {"effective_coordination_number": 4.27, "oxygen_bond_angstrom": 2.209, "share_of_its_oxygens_on_Si": 0.65, "share_of_its_oxygens_on_Hf": 0.4}, "In": {"effective_coordination_number": 5.07, "oxygen_bond_angstrom": 2.168, "share_of_its_oxygens_on_Si": 0.63, "share_of_its_oxygens_on_Hf": 0.42}}, "Si_O_Si_bridges": 37, "oxygens_on_one_Si": 22, "O_O_bonds": 0}, "structure_from_the_learned_potentials": {"cell_angstrom": [10.5, 10.5, 29.0], "elements": "O O O O O O Si O Si Si Si O O O O O Si Si Si O O O O O O Si Si Si O O O Si O O O O Si O O O O Si O O O O Si Si O O Si Si O O Si O O O O O Si Si Si Si O O O Si O O O Si O O Hf O O Hf Hf Hf O O O Hf O O O O Hf O O O Hf O O Hf O O O O Hf O Hf O O Hf O O O O O O Hf Hf Hf O Hf Hf O O O Hf Hf O Hf O O O Hf O Hf O O O O O O O O Hf Hf O O Hf O In In O O O In O O O O O O In O O Ce Ce Ce O O Ce", "tags": "0100011001001011101011011001110111101000011011110111000011000001101010102222111211211221221221212221112212222111221111111222111212112121212222111111111111111111111111", "positions_angstrom": [[2.609, 7.785, 8.103], [7.634, 4.451, 11.313], [5.663, 5.964, 8.32], [4.306, 8.141, 6.155], [8.296, 1.01, 5.991], [3.965, 0.283, 13.585], [8.185, 10.313, 13.926], [8.242, 5.737, 7.315], [5.286, 4.387, 8.254], [4.131, 7.473, 15.307], [10.488, 8.053, 6.269], [6.395, 3.799, 7.244], [3.536, 6.717, 16.609], [2.153, 3.563, 5.535], [5.138, 3.633, 9.649], [2.061, 9.793, 9.178], [0.942, 6.043, 10.998], [8.825, 5.439, 5.828], [3.725, 10.062, 9.401], [3.838, 4.085, 7.592], [5.96, 1.499, 10.641], [1.135, 7.514, 10.305], [0.274, 1.742, 5.824], [8.82, 1.314, 13.998], [9.138, 7.036, 14.96], [6.728, 1.001, 6.322], [0.624, 3.317, 6.069], [4.513, 2.287, 10.363], [7.841, 6.654, 9.656], [8.344, 1.663, 9.826], [6.477, 1.127, 7.949], [6.97, 0.861, 9.494], [9.784, 6.113, 11.299], [7.23, 9.795, 9.87], [7.092, 5.284, 13.922], [6.797, 8.0, 7.339], [0.282, 3.762, 9.192], [1.538, 8.068, 5.751], [9.853, 0.628, 8.019], [2.889, 5.972, 6.079], [6.051, 10.086, 5.898], [1.352, 8.318, 8.924], [0.354, 2.266, 9.835], [4.785, 4.361, 5.175], [3.945, 2.741, 11.776], [1.252, 4.81, 9.96], [5.835, 6.121, 13.27], [9.829, 1.019, 9.585], [9.567, 6.902, 5.531], [9.3, 4.388, 9.351], [4.074, 1.511, 14.6], [8.604, 5.357, 10.429], [9.976, 4.324, 5.499], [4.895, 9.647, 8.219], [7.15, 6.618, 8.132], [6.222, 2.207, 5.338], [1.825, 5.817, 12.294], [9.946, 10.177, 10.481], [7.487, 4.775, 5.066], [0.604, 3.731, 7.623], [3.409, 4.463, 6.058], [5.507, 8.925, 6.901], [6.265, 3.812, 5.624], [9.212, 2.284, 15.258], [4.214, 9.406, 10.77], [0.049, 7.833, 7.92], [9.062, 0.076, 18.158], [2.859, 7.511, 6.519], [6.212, 7.558, 12.588], [9.984, 9.557, 5.92], [9.228, 9.25, 13.238], [9.77, 0.587, 6.412], [8.91, 3.696, 21.92], [1.917, 8.947, 21.927], [7.16, 10.361, 22.406], [3.66, 1.301, 23.934], [2.894, 2.681, 14.483], [3.728, 0.933, 18.111], [2.002, 3.475, 19.719], [5.412, 2.448, 23.508], [7.441, 2.514, 19.418], [5.166, 7.371, 18.814], [3.666, 8.992, 23.886], [0.344, 0.975, 18.141], [5.406, 8.437, 15.439], [1.914, 6.225, 22.118], [7.163, 6.552, 23.93], [0.34, 4.864, 20.262], [7.162, 5.111, 22.404], [1.913, 3.697, 21.923], [2.813, 8.116, 14.602], [5.415, 3.694, 21.922], [3.662, 10.36, 22.409], [7.107, 4.852, 20.332], [8.912, 8.945, 21.924], [8.943, 3.788, 19.856], [0.164, 6.551, 23.932], [5.411, 0.974, 22.12], [7.163, 1.302, 23.93], [10.417, 5.132, 16.524], [8.558, 5.265, 15.489], [2.011, 4.781, 18.115], [8.911, 2.448, 23.505], [3.664, 3.743, 23.88], [7.909, 8.164, 18.005], [1.914, 7.696, 23.51], [1.913, 0.975, 22.119], [0.162, 1.303, 23.932], [3.664, 6.55, 23.93], [5.499, 2.347, 14.218], [2.298, 7.119, 19.269], [3.637, 4.778, 20.238], [0.162, 10.362, 22.408], [3.663, 5.111, 22.404], [0.384, 6.157, 18.405], [0.028, 2.481, 19.415], [5.475, 3.413, 19.726], [3.741, 6.007, 18.426], [3.64, 2.22, 19.851], [0.153, 10.24, 20.223], [10.39, 7.753, 19.628], [5.413, 7.697, 23.506], [1.912, 2.448, 23.508], [0.162, 8.993, 23.883], [5.582, 9.006, 19.844], [3.649, 9.81, 20.221], [2.052, 2.284, 17.822], [8.912, 0.972, 22.118], [1.735, 8.926, 19.816], [5.411, 8.945, 21.921], [7.033, 6.312, 18.746], [7.165, 10.267, 20.236], [5.413, 6.223, 22.115], [5.336, 2.243, 18.037], [7.16, 8.994, 23.88], [4.616, 6.24, 14.337], [7.162, 3.745, 23.882], [5.462, 4.868, 18.382], [0.16, 3.744, 23.879], [0.162, 5.112, 22.405], [8.913, 7.697, 23.509], [8.913, 6.224, 22.118], [7.25, 7.677, 20.276], [8.796, 8.999, 19.684], [7.036, 10.287, 12.746], [7.393, 8.069, 15.984], [5.069, 9.419, 12.632], [0.733, 7.594, 17.028], [5.121, 4.938, 12.373], [0.047, 1.86, 16.158], [1.555, 3.529, 16.099], [8.928, 5.384, 18.638], [3.714, 1.226, 9.439], [5.362, 10.151, 18.178], [1.917, 10.206, 18.212], [8.023, 2.478, 16.351], [1.979, 5.068, 14.799], [3.139, 4.347, 13.091], [7.748, 10.023, 15.454], [3.98, 1.016, 16.146], [7.085, 1.023, 17.697], [1.038, 6.966, 15.132], [6.568, 3.186, 12.652], [9.39, 3.687, 14.495], [7.145, 6.043, 16.674], [8.449, 8.836, 11.308]]}, "structure_after_r2SCAN": {"cell_angstrom": [10.5, 10.5, 29.0], "elements": "O O O O O O Si O Si Si Si O O O O O Si Si Si O O O O O O Si Si Si O O O Si O O O O Si O O O O Si O O O O Si Si O O Si Si O O Si O O O O O Si Si Si Si O O O Si O O O Si O O Hf O O Hf Hf Hf O O O Hf O O O O Hf O O O Hf O O Hf O O O O Hf O Hf O O Hf O O O O O O Hf Hf Hf O Hf Hf O O O Hf Hf O Hf O O O Hf O Hf O O O O O O O O Hf Hf O O Hf O In In O O O In O O O O O O In O O Ce Ce Ce O O Ce", "tags": "0100011001001011101011011001110111101000011011110111000011000001101010102222111211211221221221212221112212222111221111111222111212112121212222111111111111111111111111", "positions_angstrom": [[2.609, 7.785, 8.103], [7.572, 4.462, 11.138], [5.663, 5.964, 8.32], [4.306, 8.141, 6.155], [8.296, 1.01, 5.991], [3.784, 0.636, 13.354], [8.137, 10.806, 13.756], [8.242, 5.737, 7.315], [5.286, 4.387, 8.254], [4.6, 7.786, 14.894], [10.488, 8.053, 6.269], [6.395, 3.799, 7.244], [3.853, 7.521, 16.266], [2.153, 3.563, 5.535], [5.168, 3.642, 9.639], [2.058, 9.796, 9.177], [0.904, 6.06, 10.961], [8.825, 5.439, 5.828], [3.724, 10.072, 9.389], [3.838, 4.085, 7.592], [5.911, 1.503, 10.568], [1.123, 7.525, 10.288], [0.274, 1.742, 5.824], [8.808, 1.82, 13.675], [9.444, 7.248, 14.509], [6.728, 1.001, 6.322], [0.624, 3.317, 6.069], [4.48, 2.304, 10.286], [7.868, 6.689, 9.621], [8.328, 1.648, 9.842], [6.477, 1.127, 7.949], [6.963, 0.849, 9.479], [9.765, 6.105, 11.269], [7.211, 9.796, 9.871], [7.43, 5.152, 13.682], [6.797, 8.0, 7.339], [0.29, 3.751, 9.19], [1.538, 8.068, 5.751], [9.853, 0.628, 8.019], [2.889, 5.972, 6.079], [6.051, 10.086, 5.898], [1.346, 8.329, 8.91], [0.335, 2.261, 9.839], [4.785, 4.361, 5.175], [3.994, 2.87, 11.694], [1.254, 4.797, 9.984], [6.217, 6.136, 13.165], [9.818, 1.002, 9.589], [9.567, 6.902, 5.531], [9.32, 4.404, 9.31], [3.999, 1.793, 14.42], [8.606, 5.381, 10.36], [9.976, 4.324, 5.499], [4.895, 9.647, 8.219], [7.15, 6.618, 8.132], [6.222, 2.207, 5.338], [1.767, 5.922, 12.295], [9.916, 10.152, 10.47], [7.487, 4.775, 5.066], [0.604, 3.731, 7.623], [3.409, 4.463, 6.058], [5.507, 8.925, 6.901], [6.265, 3.812, 5.624], [9.493, 2.692, 14.907], [4.248, 9.48, 10.774], [0.049, 7.833, 7.92], [9.204, 0.602, 17.827], [2.859, 7.511, 6.519], [6.722, 7.492, 12.397], [9.984, 9.557, 5.92], [9.119, 9.612, 13.232], [9.77, 0.587, 6.412], [9.139, 4.249, 21.501], [2.146, 9.5, 21.508], [7.389, 10.914, 21.986], [3.889, 1.854, 23.515], [2.85, 2.988, 14.281], [3.9, 1.348, 17.906], [2.219, 4.009, 19.337], [5.641, 3.001, 23.089], [7.646, 3.068, 18.956], [5.378, 7.811, 18.55], [3.894, 9.545, 23.466], [0.524, 1.426, 17.879], [5.798, 8.874, 14.778], [2.142, 6.778, 21.698], [7.392, 7.104, 23.51], [0.572, 5.414, 19.841], [7.391, 5.664, 21.985], [2.142, 4.25, 21.504], [3.46, 8.243, 13.815], [5.644, 4.247, 21.502], [3.89, 10.913, 21.989], [7.304, 5.386, 19.906], [9.141, 9.498, 21.504], [9.156, 4.319, 19.446], [0.392, 7.104, 23.512], [5.639, 1.526, 21.7], [7.391, 1.855, 23.511], [10.666, 5.476, 16.248], [8.82, 5.476, 15.206], [2.272, 5.28, 17.714], [9.14, 3.001, 23.086], [3.892, 4.296, 23.46], [8.152, 8.648, 17.56], [2.143, 8.249, 23.09], [2.141, 1.528, 21.7], [0.39, 1.856, 23.513], [3.893, 7.102, 23.511], [5.465, 2.581, 14.117], [2.511, 7.623, 18.813], [3.89, 5.328, 19.81], [0.391, 10.915, 21.989], [3.891, 5.664, 21.984], [0.633, 6.653, 17.993], [0.215, 3.01, 19.082], [5.668, 3.968, 19.305], [3.966, 6.521, 17.956], [3.851, 2.765, 19.526], [0.374, 10.768, 19.813], [10.635, 8.312, 19.123], [5.642, 8.25, 23.086], [2.141, 3.001, 23.088], [0.39, 9.546, 23.464], [5.81, 9.502, 19.439], [3.877, 10.405, 19.768], [2.212, 2.74, 17.544], [9.141, 1.525, 21.698], [1.95, 9.403, 19.423], [5.639, 9.498, 21.501], [7.251, 6.821, 18.308], [7.379, 10.79, 19.83], [5.642, 6.776, 21.696], [5.49, 2.708, 17.668], [7.388, 9.547, 23.461], [5.241, 6.386, 14.426], [7.391, 4.298, 23.462], [5.671, 5.366, 17.894], [0.388, 4.297, 23.459], [0.391, 5.665, 21.986], [9.142, 8.25, 23.089], [9.142, 6.777, 21.698], [7.505, 8.2, 19.837], [9.0, 9.518, 19.264], [6.929, 10.7, 12.673], [7.853, 8.482, 15.502], [4.927, 9.616, 12.716], [1.003, 7.959, 16.461], [5.24, 5.099, 12.32], [0.165, 2.05, 15.865], [1.609, 3.914, 15.778], [9.158, 5.926, 18.259], [3.666, 1.25, 9.384], [5.611, 10.646, 17.794], [2.089, 10.647, 17.837], [8.328, 3.248, 15.918], [2.512, 5.53, 14.746], [3.276, 4.569, 12.929], [7.857, 10.596, 15.335], [3.957, 1.29, 15.937], [7.263, 1.555, 17.3], [1.371, 7.288, 14.61], [6.514, 3.139, 12.427], [10.118, 4.0, 14.226], [7.482, 6.508, 16.26], [8.361, 8.848, 11.369]]}, "run_times": ["melt and quench of 2 cells with the learned potential PET-MAD, 64 runs (166 atoms): 2,064 to 6,425 s each on 4 vCPUs (AMD EPYC, Intel Xeon).", "r²SCAN relaxation, 127 runs (166 atoms): 439 to 4,465 s each on 16 vCPUs (AMD EPYC, Intel Xeon).", "HSE06 single point, 4 runs (166 atoms): 802 to 1,595 s each on 16 vCPUs (AMD EPYC, Intel Xeon).", "r²SCAN relaxation, with no result as it passed its time limit: 21,604 s on 16 vCPUs (AMD EPYC)."]}